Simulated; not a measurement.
{"formula": "Ca3Au2Ge", "space_group": "Cmmm", "property": "relaxed structure and formation energy", "method": {"name": "r²SCAN", "program": "dft", "known_error": "On alloys and other crystals with few anions or none in our tests, it missed measured formation enthalpies by 0.05 eV per atom and volumes by 1.5% on average. Its competing phases and elements may have used any of our builds. Put on one zero, their energies agreed within 0.13 meV per atom in nine of ten, but about one magnetic run in fifty ended in another state."}, "notes": ["A learned potential took the relaxation's first steps, and DFT finished it. No distortion of lower symmetry was looked for, except any that an order of spins or orbitals brings, so the crystal may be unstable against one.", "The values with spin–orbit coupling rest on a further run, with no atom moved. All the others leave it out.", "The hull is built from a list of measured and predicted phases of these elements, in the same method. Most of those were relaxed by a learned potential and then loosely by DFT, which in a few left the potential's cell as it was.", "In our tests the cohesive energies of 22 transition metals missed by 0.4 eV per atom on average, and a compound carries its elements' errors in proportion.", "The states at the Fermi level are averaged over about 0.1 eV.", "A label such as Ca1 counts that element's sites, in the structure's order.", "The formation energy is relative to fcc Ca, fcc Au and diamond Ge.", "Our list of phases has no other structure of this formula, so none was compared."], "structure": {"cell": {"a": 5.013, "b": 15.043, "c": 7.488}, "sites": [["Ca", "4k", 0, 0, 0.2525], ["Ca", "8n", 0, 0.3326, 0.2513], ["Au", "2b", 0.5, 0, 0], ["Au", "2c", 0.5, 0, 0.5], ["Au", "4i", 0, 0.1648, 0], ["Ge", "4j", 0, 0.1661, 0.5]], "relaxed_in": "r²SCAN", "before_relaxation": {"source": "a calculated one from the Alexandria database", "space_group": "Cmmm", "cell": {"a": 5.052, "b": 15.165, "c": 7.561}, "sites": [["Ca", "4k", 0, 0, 0.2516], ["Ca", "8n", 0, 0.3324, 0.2501], ["Au", "2b", 0.5, 0, 0], ["Au", "2c", 0.5, 0, 0.5], ["Au", "4i", 0, 0.1652, 0], ["Ge", "4j", 0, 0.1671, 0.5]]}}, "values": {"formation_energy_eV_per_atom": -0.743, "energy_above_hull_meV_per_atom": 78, "cohesive_energy_eV_per_atom": 3.57, "band_gap_eV": 0.0, "states_at_fermi_level_per_eV_per_atom": 0.41, "unenhanced_sommerfeld_coefficient_mJ_per_K2_per_mol_of_atoms": 0.98, "density_g_per_cm3": 6.9, "volume_Å3_per_atom": 23.53, "magnetic_order": "none", "formation_energy_with_spin_orbit_eV_per_atom": -0.741, "band_gap_with_spin_orbit_eV": 0.0, "states_at_fermi_level_with_spin_orbit_per_eV_per_atom": 0.43, "dimensions_of_bonding": 3, "is_polar": false, "nearest_neighbours_Å": {"Ca–Ge": 3.11, "Ca–Au": 3.12}, "neighbours": {"Ca1": "2 Ge at 3.11 Å, 6 Au (4 at 3.12 and 2 at 3.14 Å) and 4 Ca at 3.55 Å", "Ca2": "3 Ge at 3.12 Å, 5 Au (3 at 3.13, 1 at 3.14 and 1 at 3.15 Å) and 4 Ca (2 at 3.53 and 2 at 3.55 Å)", "Au1": "8 Ca at 3.14 Å and 4 Au at 3.53 Å", "Au2": "8 Ca (4 at 3.12 and 4 at 3.13 Å)", "Au3": "8 Ca (2 at 3.12, 4 at 3.13 and 2 at 3.15 Å) and 4 Au (2 at 3.53 and 2 at 3.58 Å)", "Ge": "8 Ca (2 at 3.11 and 6 at 3.12 Å)"}, "shortest_distances_of_other_pairs_Å": {"Au–Ge": 3.54, "Ge–Ge": 3.56}, "lowest_mixture_of_other_formulas": [{"formula": "CaAu", "space_group": "P2_1/m", "share_of_atoms": 0.667, "formation_energy_eV_per_atom": -0.853, "structure_is_by_analogy": true}, {"formula": "CaGe", "space_group": "Cmcm", "share_of_atoms": 0.333, "formation_energy_eV_per_atom": -0.757, "structure_is_from": "the Materials Project"}], "energy_above_that_mixture_meV_per_atom": 78}, "notes_on_the_results": {"notes": ["No lower state came from starting with parallel or opposed spins."]}, "run_times": {"relaxation_and_ground_state": ["The learned potential PET-MAD, first guess at the structure, which DFT may not use (12 atoms): 14 s on 4 vCPUs (AMD EPYC).", "r²SCAN single point, 4 runs (12 atoms): from 11 s (45 k-points, spin-polarised) to 21 s (192 k-points, light settings) on 4 vCPUs (AMD EPYC), summing to 62 s.", "r²SCAN single point, 9 runs: from 10 s (12 atoms, 144 k-points, spin-polarised, light settings) to 35 s (24 atoms, 96 k-points, spin-polarised, light settings) on 16 vCPUs, summing to 3.0 min.", "r²SCAN relaxation, 2 runs (12 atoms): 12 s (144 k-points, 5 steps) and 16 s (320 k-points, 4 steps) on 16 vCPUs.", "r²SCAN single point with band energies (12 atoms, 160 k-points, bands at 170 k-points): 25 s on 16 vCPUs (AMD EPYC).", "r²SCAN single point with density of states (12 atoms, 72 k-points, 576-point k-mesh for the density of states): 13 s on 16 vCPUs (Intel Xeon).", "r²SCAN+SOC single point with density of states (12 atoms, 72 k-points, 576-point k-mesh for the density of states): 47 s on 16 vCPUs (AMD EPYC).", "Together these used 83 vCPU-minutes."]}}